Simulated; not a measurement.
{"step": "N2H4* → 2 NH2*", "covered_by": "(Cp)*, 2 in the cell, or 1.3 a nm²", "abbreviations": {"Cp": "cyclopentadienyl, C5H5"}, "face": "Ru(0001)", "about": "Part of a network of reactions for the thermal atomic layer deposition of Ru on itself. The slab was cut from the crystal at rev-vdW-DF2's lattice (a = 2.711, c = 4.276 Å), and is 6.4 Å thick, with its lowest 50% of atoms held. In rev-vdW-DF2's tests of this slab with Cl, CO and an adatom, a finer k-mesh than the energies' moved an energy of adsorption by up to 0.01 eV (0.5%), a wider cell (where the site was the same) by 0.01 eV (0.6%), and more held layers by 0.07 eV (3.3%), where the percentages are of those energies' mean size.", "method": "Plane-wave PAW DFT in our DFT code. rev-vdW-DF2 made the structures and vibrations, from starts that learned potentials proposed, and r²SCAN+rVV10, optB88-vdW and RPBE are single points on those structures. optB88-vdW is close kin to rev-vdW-DF2, so their agreement shows little. RPBE has no dispersion, so it binds large fragments too weakly, to the slab and to each other. A star marks what is adsorbed. Energies are electronic, with no zero-point energy unless they say so. PET-MAD ran with D3 dispersion. The slab is Ru100, with its lowest 50 atoms held, in a cell of 1.59 nm² by 22.5 Å, with a dipole correction. Its k-mesh is 2×2 shifted for structures and 3×3 shifted for energies, which are extrapolated from a Gaussian smearing of 0.2 eV. Each energy had a search for lower electronic states. rev-vdW-DF2's also tested for a magnet, and the other methods have spin only where it found one. In a bond or a structure the slab's atoms are marked (s) and the layer's (l), and z is from the slab's highest atom under the layer alone. Atoms count as bonded within 1.22 times the sum of their covalent radii plus 0.1 Å, and hollows of different stacking aren't told apart. Wavenumbers are with the slab held still, so by the reduced mass the stretch of a bond to one of its atoms is too low, by up to about half where that atom is much the lighter. The layer is held still too, so the stretch of a heavy atom's bond to one of its light atoms can be several times too low. The layer's copies are spectators, and whatever the equation names is added to them. Every structure has that same count, which stay whole on the slab but are arranged anew, and its energy is taken against the layer alone, as its own search arranged it, which needn't be the lowest way. What is added can squeeze the spectators into the rest of a small cell, which can cost more than on a wide face at this coverage. Only a metal atom that is added, bare or in a complex, may bond to spectators, and not if one of its ligands is their like. Any other bond to one counts as another species, and so as another step. Whether such a layer would form, or last at a process's temperature, isn't tested here. Each reactant and product is at its lowest found, in a cell of its own with the whole layer.", "the_layer_alone_in_rev-vdW-DF2": {"copies_by_their_bonds": {"C to 1 Ru (×5)": 2}}, "search": "The learned potential PET-MAD began 18 scans and 40 guesses with the bonds half made, tried tops in 64 further arrangements of the spectators, and refined the lowest. DFT tried 3 of its lowest paths, and a lower one may exist. Moves between sites, of the spectators too, are taken to be faster than the step.", "known_errors": ["Against 15 barriers of small molecules on Ru, Rh, Ir and NiAl, derived from measurements (three are those of functionals that match molecular beams, one of them RPBE), the mean absolute error was 0.41 eV (46% of the mean size) in rev-vdW-DF2, 0.50 (55%) in r²SCAN+rVV10, 0.35 (39%) in optB88-vdW and 0.16 (18%) in RPBE. On average rev-vdW-DF2 put the 7 from the gas 0.56 eV (77%) too low, the 5 splittings on the surface 0.29 eV (31%) too low and the 3 recombinations 0.28 eV (22%) too high. In rev-vdW-DF2, 29 differences between them of over 0.2 eV (0.87 on average) were 58% off, and 86% had the right sign. So rev-vdW-DF2 missed our pass mark (0.2 eV and 25%, with differences under 50% off and 85% right in sign). RPBE met it. Trends between faces are barely tested. No measured case had a halogen, a precursor or a large ligand, or was on Mo or a silicide.", "That check is of clean faces. Among spectators only two values were checked, water's binding among O on Ru and CO's barrier to burning among O on Rh (with 0.44 of a layer, against the measured 0.5), and the mean absolute error was 0.18 eV (20% of the mean size) in rev-vdW-DF2, 0.33 (37%) in r²SCAN+rVV10, 0.18 (21%) in optB88-vdW and 0.27 (30%) in RPBE. These are too few for a pass.", "A lower arrangement may exist. A fragment that is no step's reactant has seldom had such a start.", "Of 161 random states and tops on covered faces, a search twice as long from another seed found one lower by over 0.1 eV for 29 (18%), by 1.12 eV at most, and only a higher one for 25. It found one for 1 of the 2 that had none.", "In 14 random cases with no spin in the narrower cells, VASP's r²SCAN+rVV10 gave the saddles' heights over their two ends within 0.008 eV of this program's on average (1.0% of their mean size), and 0.04 eV at worst."], "outcome": "The top is a saddle that was converged on DFT's forces, with a negative curvature along its mode. DFT relaxations from its two sides gave the structures before and after it. Those could stop at 0.05 eV/Å, so either may be a shelf and no true minimum.", "top_above_the_reactants_eV": {"covered": {"rev-vdW-DF2": 0.31, "r²SCAN+rVV10": 0.35, "optB88-vdW": 0.27, "RPBE": 0.43, "range": "0.16 eV, 47% of their mean size (0.08 eV without RPBE)"}, "clean": {"rev-vdW-DF2": 0.31, "r²SCAN+rVV10": 0.4, "optB88-vdW": 0.26, "RPBE": 0.29}}, "top_above_the_free_molecule_eV": {"covered": {"rev-vdW-DF2": -1.14, "r²SCAN+rVV10": -1.23, "optB88-vdW": -1.13, "RPBE": -0.1, "range": "1.13 eV, 126% of their mean size (0.10 eV without RPBE)", "signs": "agree"}, "clean": {"rev-vdW-DF2": -1.43, "r²SCAN+rVV10": -1.51, "optB88-vdW": -1.41, "RPBE": -0.49}}, "top_above_the_products_eV": {"covered": {"rev-vdW-DF2": 2.16, "r²SCAN+rVV10": 2.36, "optB88-vdW": 2.13, "RPBE": 2.12, "range": "0.24 eV, 11% of their mean size (0.23 eV without RPBE)"}, "clean": {"rev-vdW-DF2": 1.96, "r²SCAN+rVV10": 2.16, "optB88-vdW": 1.94, "RPBE": 1.89}}, "reaction_energy_eV": {"covered": {"rev-vdW-DF2": -1.85, "r²SCAN+rVV10": -2.0, "optB88-vdW": -1.87, "RPBE": -1.69, "range": "0.31 eV, 17% of their mean size (0.15 eV without RPBE)", "signs": "agree"}, "clean": {"rev-vdW-DF2": -1.65, "r²SCAN+rVV10": -1.76, "optB88-vdW": -1.67, "RPBE": -1.59}}, "rise_of_the_top_from_the_clean_face_eV": {"rev-vdW-DF2": 0.29, "r²SCAN+rVV10": 0.29, "optB88-vdW": 0.28, "RPBE": 0.39, "range": "0.11 eV, 35% of their mean size (0.01 eV without RPBE)", "signs": "agree"}, "rates": {"about": "By transition-state theory, at kT/h over the highest in free energy of the top and the two sides, with no tunnelling, diffusion or count of equivalent paths. Where two fragments meet, a constant is per site, and is to be multiplied by both coverages. The adsorbate's atoms vibrate harmonically on a rigid slab, with imaginary modes and those under 50 cm⁻¹ raised to that, which understates the entropy of what is loosely bound. They leave out the layer's own vibrations and the entropy of its arrangements.", "°C": [200, 300, 400], "forward": {"rev-vdW-DF2_zero_point_change_to_the_top_eV": -0.09, "rev-vdW-DF2_prefactor_over_the_top_at_300_°C_per_s": "4.7e+12", "log10_rate_constant_per_s": {"rev-vdW-DF2": [10.3, 10.7, 11.1], "r²SCAN+rVV10": [9.8, 10.3, 10.7], "optB88-vdW": [10.7, 11.1, 11.4], "RPBE": [9.0, 9.7, 10.2], "range": [1.7, 1.4, 1.2], "range_without_RPBE": [0.9, 0.8, 0.7]}}, "backward": {"rev-vdW-DF2_zero_point_change_to_the_top_eV": 0.01, "rev-vdW-DF2_prefactor_over_the_top_at_300_°C_per_s": "7.9e+12", "log10_rate_constant_per_s": {"rev-vdW-DF2": [-10.1, -6.1, -3.3], "r²SCAN+rVV10": [-12.3, -7.9, -4.8], "optB88-vdW": [-9.9, -5.9, -3.1], "RPBE": [-9.7, -5.8, -3.0], "range": [2.6, 2.1, 1.8], "range_without_RPBE": [2.4, 2.0, 1.7]}}, "from_the_gas": {"about": "Of an ideal gas that is trapped at every collision, and then either leaves or takes this step, on 15 sites a nm². It assumes a free way to where the path begins, which may be a ready hole in the layer, so the real chance may be orders of magnitude lower.", "collisions_per_site_and_s_at_10_Pa": [14000.0, 13000.0, 12000.0], "log10_chance_per_collision_if_the_way_in_is_free": {"rev-vdW-DF2": [0.0, 0.0, 0.0], "r²SCAN+rVV10": [0.0, 0.0, 0.0], "optB88-vdW": [0.0, 0.0, 0.0], "RPBE": [-3.1, -3.2, -3.2], "range": [3.1, 3.2, 3.2], "range_without_RPBE": [0.0, 0.0, 0.0]}}}, "in_rev-vdW-DF2": {"apart": {"N2H4*": "N to 1 Ru (×2)", "NH2*": "N to 2 Ru"}, "along_the_path": {"before": {"eV_against_the_top_on_the_structures_mesh": -0.28, "parting_N1–N4_Å": 1.47, "bonded": "N to 1 Ru (×2)"}, "top": {"eV_against_the_top_on_the_structures_mesh": 0.0, "parting_N1–N4_Å": 1.83, "bonded": "N to 1 Ru (×2)"}, "after": {"eV_against_the_top_on_the_structures_mesh": -1.94, "parting_N1–N4_Å": 3.79, "bonded": "N to 2 Ru (×2)"}}, "at_the_top": {"bonds_to_the_slab_Å": {"N1–Ru(s)": [2.06], "N4–Ru(s)": [2.06]}, "own_bonds_Å": {"N1–H2": 1.03, "N1–H3": 1.03, "N1–N4": 1.83, "N4–H5": 1.03, "N4–H6": 1.03}, "bader_charge_e": -0.1, "bader_charges_e": {"N1": -0.78, "H2": 0.36, "H3": 0.36, "N4": -0.78, "H5": 0.36, "H6": 0.37}, "work_function_eV": {"the_layer_alone": 4.33, "with_it": 3.8}, "wavenumbers_cm-1": "437i 127 156 219 417 422 541 557 826 882 904 920 1425 1451 3276 3285 3397 3398", "to_the_nearest_spectators_Å": ["H5–H(l) 2.22", "N1–H(l) 2.63"], "structure_Å": "N1 0.00 0.00 2.00; H2 0.59 0.63 2.56; H3 -0.84 -0.27 2.53; N4 0.98 -1.54 1.99; H5 0.45 -2.17 2.61; H6 1.85 -1.25 2.46; Ru(s) -0.23 0.38 -0.01; Ru(s) 1.12 -1.91 -0.03; H(l) -1.13 -3.74 2.54; H(l) -1.27 2.24 2.57"}}, "notes": ["Some of the clean face's values are from a cell of another width."], "doubts": ["The barrier to getting through the layer from the gas has no estimate here, and may be what limits this step."], "run_times": ["a search for a fragment's layers with the learned potential PET-MAD (180 atoms): 3,117 s on 16 vCPUs (AMD EPYC).", "anneals by molecular dynamics, and relaxations with a learned potential, and not DFT (120 atoms): 111 s on one shared H100.", "relaxations with a learned potential, and not DFT (120 atoms): 2 s on one shared H100.", "rev-vdW-DF2 relaxation of a slab in our DFT code, 4 runs (120 atoms): 376 to 642 s each on 16 vCPUs (AMD EPYC).", "rev-vdW-DF2 single point on a slab in our DFT code, with a search for lower electronic states, 4 runs (120 to 126 atoms): 217 to 2,093 s each on 16 vCPUs (AMD EPYC, Intel Xeon).", "a search for a fragment's poses with the learned potential PET-MAD (106 atoms): 143 s on 16 vCPUs (AMD EPYC).", "a search for a step's saddles with the learned potential PET-MAD, 2 runs (106 to 126 atoms): 2,220 to 2,776 s each on 16 vCPUs (AMD EPYC, Intel Xeon).", "a search for a fragment's poses among spectators with the learned potential PET-MAD (126 atoms): 455 s on 16 vCPUs (AMD EPYC).", "rev-vdW-DF2 search for a saddle and its ends in our DFT code, with the learned potential PET-MAD choosing the steps (126 atoms): 1,893 s on 16 vCPUs (AMD EPYC).", "r²SCAN+rVV10 single point on a slab in our DFT code, with a search for lower electronic states, 2 runs (120 to 126 atoms): 446 to 756 s each on 16 vCPUs (AMD EPYC, Intel Xeon).", "optB88-vdW single point on a slab in our DFT code, with a search for lower electronic states, 2 runs (120 to 126 atoms): 197 to 198 s each on 16 vCPUs (Intel Xeon).", "RPBE single point on a slab in our DFT code, with a search for lower electronic states, 2 runs (120 to 126 atoms): 67 to 87 s each on 16 vCPUs (AMD EPYC).", "rev-vdW-DF2 force constants of an adsorbate by finite differences in our DFT code (126 atoms): 1,478 s on 16 vCPUs (AMD EPYC)."]}